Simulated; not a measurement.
{"formula": "Ta2Co3Ni3", "space_group": "Pmmm", "property": "Bader charges", "method": {"name": "r²SCAN, with Bader's analysis of the density", "program": "our DFT code", "known_error": "In our tests on over 100 crystals, our DFT code's and VASP's mean charges of an element differed by 0.01 e in the median, and by about 0.3 e at most, in perchlorates, where our DFT code's match a calculation with all the electrons."}, "notes": ["A Bader charge is not an oxidation state: in a salt it's usually smaller, and in an alloy it also counts how the atoms share the space.", "Our own script averages the atoms' charges, and gives any maximum of the density on a bond between two like atoms of a non-metal or metalloid to those atoms.", "Electrons between the atoms, as in an electride, count as an atom's unless the density has a maximum there.", "The values leave out spin–orbit coupling.", "The remaining notes are on the crystal's structure and ground state.", "r²SCAN puts the magnetic metals Cr, Fe and Co too low in energy beside many of their compounds, so one that has been made can seem unstable, most of all where that element is among its competing phases."], "caution": "The crystal's structure or ground state is in some doubt; see the notes after the results.", "values": {"mean_charges_e": {"Ta": 1.31, "Co": -0.41, "Ni": -0.46}, "mean_basin_volumes_Å3": {"Ta": 12.3, "Co": 11.7, "Ni": 11.7}}, "structure": {"cell": {"a": 3.624, "b": 3.688, "c": 7.086}, "sites": [["Ta", "2q", 0, 0, 0.2464], ["Co", "1b", 0.5, 0, 0], ["Co", "1d", 0.5, 0, 0.5], ["Co", "1e", 0, 0.5, 0], ["Ni", "1g", 0, 0.5, 0.5], ["Ni", "2t", 0.5, 0.5, 0.2497]], "relaxed_in": "r²SCAN", "starting_structure": "a calculated one from the Alexandria database"}, "ground_state": {"method": "r²SCAN", "program": "our DFT code", "energy_above_hull_meV_per_atom": 35, "magnetic_order": "ferromagnetic"}, "notes_on_the_results": {"notes": ["The remaining notes are on the crystal's structure and ground state.", "DFT often gives a metal weak moments that the real one lacks, so this one's may not be real."]}, "run_times": {"this_property": ["Our DFT code, r²SCAN single point with Bader charges (8 atoms, 896 k-points, spin-polarised): 55 s on 16 vCPUs (AMD EPYC)."]}}